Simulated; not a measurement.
{"formula": "CoSi2", "space_group": "Fm-3m", "property": "relaxed structure and formation energy", "method": {"name": "r²SCAN", "program": "dft", "known_error": "On alloys and other crystals with few anions or none in our tests, it missed measured formation enthalpies by 0.05 eV per atom and volumes by 1.5% on average."}, "notes": ["A learned potential took the relaxation's first steps, and DFT finished it. No distortion of lower symmetry was looked for, except any that an order of spins or orbitals brings, so the crystal may be unstable against one.", "The hull is built from a list of measured and predicted phases of these elements, in the same method. Most of those were relaxed by a learned potential and then loosely by DFT, which in a few left the potential's cell as it was.", "In our tests the cohesive energies of 22 transition metals missed by 0.4 eV per atom on average, and a compound carries its elements' errors in proportion.", "The states at the Fermi level are averaged over about 0.1 eV.", "The formation energy is relative to ferromagnetic fcc Co (lower in r²SCAN than its usual form) and diamond Si.", "r²SCAN puts the magnetic metals Cr, Fe and Co too low in energy beside many of their compounds, so one that has been made can seem unstable, most of all where that element is among its competing phases. In our tests, the formation energies of CoSb, Co₂P, Zr₂Co, HfCo₂, FeGe, FeSi and Cr₃Si lay about 0.1 to 0.2 eV per atom above measured ones, but those of Pt's alloys with Cr or Fe (CrPt₃, FePt, FePt₃ and Fe₃Pt) lay about as far below."], "structure": {"cell": {"a": 5.315}, "sites": [["Co", "4a", 0, 0, 0], ["Si", "8c", 0.25, 0.25, 0.25]], "relaxed_in": "r²SCAN", "before_relaxation": {"source": "a measured one from the Crystallography Open Database", "space_group": "Fm-3m", "cell": {"a": 5.365}, "sites": [["Co", "4a", 0, 0, 0], ["Si", "8c", 0.25, 0.25, 0.25]]}}, "values": {"formation_energy_eV_per_atom": -0.401, "energy_above_hull_meV_per_atom": 0, "cohesive_energy_eV_per_atom": 5.09, "band_gap_eV": 0.0, "states_at_fermi_level_per_eV_per_atom": 0.32, "unenhanced_sommerfeld_coefficient_mJ_per_K2_per_mol_of_atoms": 0.75, "density_g_per_cm3": 5.09, "volume_Å3_per_atom": 12.51, "magnetic_order": "none", "dimensions_of_bonding": 3, "is_polar": false, "nearest_neighbours_Å": {"Co–Si": 2.3}, "neighbours": {"Co": "8 Si at 2.30 Å [cube]", "Si": "4 Co at 2.30 Å and 6 Si at 2.66 Å"}, "shortest_distances_of_other_pairs_Å": {"Co–Co": 3.76}, "lowest_mixture_of_other_formulas": [{"formula": "CoSi", "space_group": "P2_13", "share_of_atoms": 0.667, "formation_energy_eV_per_atom": -0.479, "structure_is_from": "the Materials Project"}, {"formula": "Si", "share_of_atoms": 0.333}], "energy_above_that_mixture_meV_per_atom": -82}, "measured": ["Measured at an unlisted temperature: a = 5.365 Å (Comptes Rendus Hebdomadaires des Seances de l'Academie des Sciences 231, 626, 1950; COD 1008148). The relaxed volume is 2.8% smaller.", "The measured enthalpy of formation is −0.341 ± 0.021 eV per atom, at 298 K, by Knudsen effusion mass spectrometry, taken here to be of the form with space group Fm-3m (Lexa et al., Chemistry of Materials, 1996).", "Measurements find no magnetic order, down to 2 K, by SQUID magnetometry, on a polycrystal (Chiu et al., arXiv:2012.13679, 2020).", "The measured melting point is 1599 K, from an assessed phase diagram (assessed by the Alloy Phase Diagram Program).", "The measured linear thermal expansion is 10.3 × 10⁻⁶/K, at 300 K, by x-ray diffraction, on a powder (Imai and Hiroto, Japanese Journal of Applied Physics, 2023).", "The measured resistivity is 15 μΩ cm, including a residual 2.5 μΩ cm, at 290 K, by four-probe resistance measurement, on an epitaxial film (Chiu et al., arXiv:1702.05566, 2017).", "The measured plasma energy is 5.8 eV, by ellipsometry and spectrophotometry, on an epitaxial film (Wu et al., Journal of Applied Physics, 1992).", "The measured superconducting critical temperature is 1.45 ± 0.1 K, for thicknesses of about 35 nm or more, from the electrical resistance, on films on silicon (Chiu et al., arXiv:2401.17601, 2024).", "Another published value of the superconducting critical temperature is about 1.2 K (quoted by Fang et al., arXiv:2101.08437, 2021).", "The measured work function is 4.77 eV, on a bulk sample (quoted by Drummond, 1999).", "The measured binding energy of the core level of its Si atoms is 99.4 eV, for the 2p3/2 line, counted from the Fermi level, by synchrotron photoemission, on a film (from a paper on the web site osti.gov).", "A measured enthalpy of formation is usually for about 298 K, and from the elements in their standard states. It includes zero-point motion and the heat that the compound and its elements take up from 0 K, which a calculated formation energy leaves out.", "Measured: Sommerfeld coefficient 1.23 mJ/(K²·mol of atoms) (low-temperature specific heat).", "Measured: cohesive energy 341.1 kcal/mol (latent heat of sublimation).", "Measured: density 4.94 g/cm³ (cubic, theoretical density).", "Measured: density 4.95 g/cm³ (cubic).", "Measured: formation enthalpy -102.93 kJ/mol.", "Measured: formation enthalpy -23.6 kcal/mol (CaF2 type, 298 K).", "Measured: volume 12.87 Å³/atom (diffraction)."], "notes_on_the_results": {"notes": ["Learned potentials relaxed some other structures of this formula and put them higher, and DFT didn't calculate them. The nearest are in space groups Cmce and I4/mcm, and are estimated to lie about 65 and 190 meV per atom higher.", "The relaxed crystal is itself among the listed phases, one from the Materials Project, and the Materials Project or the COD lists a sample in its space group.", "No lower state came from starting with parallel spins."]}, "run_times": {"relaxation_and_ground_state": ["r²SCAN single point, 4 runs (3 atoms): from 2 s (1,024 k-points, light settings) to 8 s (6×6×6 k-mesh, spin-polarised) on 4 vCPUs, summing to 18 s.", "r²SCAN relaxation, 2 runs (3 atoms): 9 s (18×18×18 k-mesh, 3 steps) and 13 s (1,024 k-points, 4 steps) on 4 vCPUs.", "r²SCAN single point with band energies (3 atoms, 11×11×11 k-mesh, bands at 182 k-points): 3 s on 4 vCPUs (AMD EPYC).", "Together these used 2.9 vCPU-minutes."]}}